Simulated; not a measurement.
{"formula": "Ca2SbBr", "space_group": "C2/c", "property": "Mössbauer parameters", "of": {"nucleus": "121Sb"}, "method": {"name": "r²SCAN+rVV10", "program": "dft", "known_error": "In our tests its isomer shifts missed 16 measured ones by 0.5 mm/s on average, and its quadrupole couplings missed 83 measured ones of various elements, three of them Sb's, by 10% in the median."}, "notes": ["The parameters are for atoms at rest. Velocities are for the γ ray of 37.13 keV. The coupling is eQVzz, for the ground level's tabulated quadrupole moment Q of −543 mb (Stone, IAEA, INDC(NDS)-0833, 2021). A site's number counts its element's sites in the structure's order.", "The isomer shift is against InSb, from the density at the nucleus by a straight line that is fitted to the measured shifts of 16 sites. In our tests that line put InSb itself at +0.47 mm/s, and not at zero. How well it ranks similar crystals hasn't been tested.", "Spin–orbit coupling is left out, which can move the gradients at and beside Sb. In our tests it moved some heavy elements' by next to nothing, and Bi's in Bi₂Se₃ by over half.", "Where the asymmetry is near 1, the signs and Vzz's axis say little.", "The remaining notes are on the crystal's structure and ground state.", "The gap in r²SCAN+rVV10 is typically 20 to 30% too narrow, by our tests."], "structure": {"cell": {"a": 8.818, "b": 17.66, "c": 7.719, "beta": 124.3}, "sites": [["Ca", "8f", 0.2402, 0.0618, 0.2291], ["Ca", "8f", 0.2423, 0.1872, 0.7703], ["Sb", "4e", 0, 0.6824, 0.25], ["Sb", "4e", 0, 0.9425, 0.25], ["Br", "4e", 0, 0.1949, 0.25], ["Br", "4e", 0, 0.4304, 0.25]], "relaxed_in": "r²SCAN+rVV10", "starting_structure": "a calculated one from the Alexandria database"}, "values": {"sites": {"Sb1": {"isomer_shift_mm_per_s": 1.68, "quadrupole_coupling_mm_per_s": -1.86, "Vzz_1e21_V_per_m2": 4.23, "asymmetry": 0.84, "Vzz_axis": "at 55° to its shortest bond (to Ca)"}, "Sb2": {"isomer_shift_mm_per_s": 1.61, "quadrupole_coupling_mm_per_s": 0.71, "Vzz_1e21_V_per_m2": -1.63, "asymmetry": 0.86, "Vzz_axis": "towards a neighbouring Ca"}}, "mean_isomer_shift_mm_per_s": 1.65}, "ground_state": {"method": "r²SCAN+rVV10", "program": "dft", "energy_above_hull_meV_per_atom": 30, "magnetic_order": "none"}, "notes_on_the_results": {"notes": ["By Löwdin's projections, Sb1's valence shell holds 1.57 s and 4.38 p electrons, of which the p orbital along the axis of Vzz holds 1.47 electrons, and the two across it 1.46 each on average; Sb2's valence shell holds 1.56 s and 4.36 p electrons, of which the p orbital along the axis of Vzz holds 1.45 electrons, and the two across it 1.46 each on average. These counts move charge from anions to cations, so they compare only between sites with like neighbours, and to about 0.03 electron. In our tests an imbalance of under 0.2 electron followed the gradient poorly. In a few test crystals an s electron was worth about −19 mm/s of shift, and a p electron +1."]}, "run_times": {"this_property": ["r²SCAN+rVV10 single point with electric field gradients (16 atoms, 90 k-points): 19 s on 16 vCPUs (Intel Xeon).", "r²SCAN+rVV10 single point (16 atoms, 90 k-points): 24 s on 16 vCPUs (Intel Xeon).", "Together these used 11 vCPU-minutes."]}}